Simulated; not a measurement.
{"formula": "Pu7O12", "space_group": "R-3", "property": "magnetic ground state among collinear orders", "method": {"name": "r²SCAN", "program": "dft", "known_error": "On compounds of Ce, Yb and the actinides in our tests, it told rightly whether a magnet has a net moment or is an antiferromagnet in 29 of 41, and gave moments to 30 of 43 that have no magnetic order."}, "notes": ["The moments are spins alone, and a site's is that within a sphere whose radius is about 0.4 of its atom's shortest bond.", "A label such as Pu1 counts that element's sites, in the structure's order.", "The values with spin–orbit coupling rest on a further run, with no atom moved and the spins started along c. All the others leave it out. A small change in an actinide's spin doesn't show that the coupling matters little.", "The polarisation is averaged over about 0.1 eV.", "A partly filled 5f shell has several states in r²SCAN, and a calculation can end in one that is up to 0.1 eV per atom above the lowest, with another gap and another ranking of the magnetic orders.", "The moments on plutonium are the spins alone, without the orbital moment, which opposes the spin and is usually as large or larger. The real moments on plutonium, and their order, may be quite different, or they may vanish.", "r²SCAN can give a metal moments that are too large, or that the real one lacks, and can choose the wrong order."], "caution": "Some of these results are doubtful; see the notes after them.", "values": {"magnetic_order": "ferromagnetic", "kind_of_order_is_decided_in_this_method": true, "net_moment_μB_per_formula_unit": 32.0, "magnetisation_T": 1.3, "site_moments_μB": {"Pu1": 3.9, "Pu2": 4.06, "O1": -0.05, "O2": -0.05}, "spin_polarisation_at_fermi_level_percent": 100, "whole_band_gap_of_the_insulating_spin_eV": 4.13, "with_spin_orbit": {"sizes_of_spin_moments_μB": {"Pu": {"from": 3.74, "to": 3.89}}, "net_spin_moment_μB_per_formula_unit": 30.95}, "without_it_on_the_same_k_points": {"sizes_of_spin_moments_μB": {"Pu": {"from": 3.9, "to": 4.06}}, "net_spin_moment_μB_per_formula_unit": 32.0}, "list_of_orders": [{"order": "parallel spins", "energy_meV_per_magnetic_atom": 0}, {"order": "spins opposed in 1/3 of the Pu2–Pu2 pairs at 3.72 Å and none of the Pu1–Pu2 pairs at 3.74 Å", "energy_meV_per_magnetic_atom": 10.7}, {"order": "spins opposed in half of the Pu2–Pu2 pairs at 3.72 Å and none of the Pu1–Pu2 pairs at 3.74 Å", "energy_meV_per_magnetic_atom": 10.9}, {"order": "spins opposed in all of the Pu2–Pu2 pairs at 3.72 Å and none of the Pu1–Pu2 pairs at 3.74 Å", "energy_meV_per_magnetic_atom": 18.7}]}, "structure": {"cell": {"a": 10.221, "c": 9.495}, "sites": [["Pu", "3a", 0, 0, 0], ["Pu", "18f", 0.0472, 0.2542, 0.6546], ["O", "18f", 0.0368, 0.2248, 0.4018], ["O", "18f", 0.0405, 0.217, 0.8963]], "relaxed_in": "r²SCAN", "starting_structure": "a guess, made by putting other elements into another crystal's structure, and relaxing or resizing it with learned potentials"}, "ground_state": {"method": "r²SCAN", "program": "dft", "energy_above_hull_meV_per_atom": 0}, "notes_on_the_results": {"notes": ["By their coarse meshes of k-points, the list's energies can be several meV off.", "This is the lowest state found from 14 collinear starts. The list's distances and energies, per Pu, are from rougher runs with fewer k-points, on the structure relaxed from parallel spins. With the two compared states relaxed and with the full k-points, the best other state of short period (spins opposed in all of the Pu2–Pu2 pairs at 3.72 Å and none of Pu1–Pu2 at 3.74 Å) lies 17.5 meV per Pu higher. An order that turns over less often, as with two layers up and two down, or unevenly, as with one spin in four, lies closer to parallel spins, at +8.7 meV per Pu with the full k-points, but isn't counted as the best other state. At least one more order whose period is longer than the shortest in its direction lies closer too, and isn't counted either. The list leaves out further states, from +26 up.", "It is a half-metal, with its gap in the minority spin. r²SCAN puts the filled 5f levels of plutonium too high and the empty ones too low, which can close a gap, and then makes its magnetic order and spin polarisation unreliable. Such salts are usually insulators, so the real crystal may well have a gap."]}}